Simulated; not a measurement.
{"film": "NiSi2", "face": "NiSi₂(111)", "precursor": "Ni(CH2CHCH2)Cp", "co_reactants": ["Si2H6"], "abbreviations": {"CpH": "cyclopentadiene, C5H6", "Cp": "cyclopentadienyl, C5H5"}, "about": "A calculated cycle of thermal atomic layer deposition (ALD), in growth on one face of the film itself, so it says nothing of nucleation on another material. Its values are calculated, and use a measurement only where they say so. The precursor and the process may never have been tried, and volatility wasn't calculated. * marks an adsorbed species, (g) a gas and (s) a solid. Formulas show which atoms are joined, and no multiple bonds.", "caveat": "In rev-vdW-DF2's tests of this slab with Cl, CO and an adatom, a finer k-mesh than the energies' moved an energy of adsorption by up to 0.02 eV (2.5%), a wider cell (where the site was the same) by 0.009 eV (1.1%), and more held layers by 0.01 eV (1.2%), where the percentages are of those energies' mean size.", "series": ["Thermal ALD on NiSi₂(111) with Si2H6, in which the metal's precursor changes", "Thermal ALD on NiSi₂(111) from Ni(CH2CHCH2)Cp, in which the co-reactant changes", "Thermal ALD from Ni(CH2CHCH2)Cp and Si2H6, in which the film or its face changes"], "conditions": "Ni(CH2CHCH2)Cp at 10 Pa for 2 s, then Si2H6 at 100 Pa for 10 s, each followed by 5 s in vacuum.", "method": {"slab": "The slab was cut from the crystal at rev-vdW-DF2's lattice (a = 5.437 Å), and is 10.9 Å thick, with its lowest 50% of atoms held and Si outermost. In rev-vdW-DF2 it had the lowest surface energy of 18 endings of 9 low-index faces that aren't polar, each in its smallest cell, at chemical potentials midway between those of the film's equilibria with its two neighbouring solids.", "dft": "Plane-wave PAW DFT in our DFT code. Each adsorbed fragment and each step was calculated alone on a slab about 11 to 14 Å wide. Learned potentials proposed poses and paths, and rev-vdW-DF2 gave the structures and the adsorbates' harmonic vibrations. r²SCAN+rVV10, optB88-vdW and RPBE are single points on those. optB88-vdW is close kin to rev-vdW-DF2, so their agreement shows little. RPBE has no dispersion, and can leave a molecule unbound on those structures, which acts as a false barrier to its landing, so its kinetics means little for bulky precursors.", "network": "The steps were listed by rule: the loss of each ligand, the scissions of small fragments, chosen transfers of H and of ligands, and the ways to volatile products. A step outside that list may be faster. A metal complex or silane that any of our cycles doses is taken only in the pose in which it lands, even where a step makes it on the face. Some have a form that is lower by 0.2 to about 2 eV, so such a step can be far too slow. A larger ligand breaks down only by the one or two routes that a rough search with the learned potential PET-MAD found easiest, and takes H in one order. That choice matters: for one Ru precursor, adding other cycles' carbon fragments cut the growth 7 to 600 times, and the precursor's own deposition thousands of times.", "rates": "Harmonic transition-state theory, on the adsorbates' own modes less a saddle's lowest, with those under 50 cm⁻¹ raised to that, and ideal gases with their full entropy. There's no tunnelling, and equivalent paths count once. Diffusion and a molecule's landing in its adsorbed state are assumed to have no barrier. An atom joins or leaves a solid, with no barrier, as a bare adatom. On a flat face a lone one usually lies well above the solid, so the last ligand may leave more easily at a real step or island. A metal atom can also do so with one of the face's O, as at a kink, and in a further run with one halogen. Either can give etching, which may or may not be real. Where DFT's layers of a compound film's own elements, or of Al or Zn, gather into islands, atoms also pass straight between those and the solids, which can speed etching as well as growth, though a step's values are a lone adatom's. Other atoms first have to leave theirs.", "simulation": "Our own mean-field rate equations, with 15 sites a nm² and nothing fitted to measurements, ran from the clean face for up to 100 cycles. Residues can go on building up for thousands, so even a growth that isn't marked as still changing may later fall, or stop. By-products never return, one with a metal, Si or B but no C or H leaves no faster than its vapour pressure in that functional allows (where it isn't also a reactant, and the calculated solids and 100 Pa of O2 can make it up; RPBE's is often many powers of ten above the others', and can give false etching), and the face keeps its structure. In a cycle, residues stay on top and block the face, and a solid that their chemical potentials favour is only noted. The precursor was also run by itself, on the steps that all its cycles on this face share, and once more with its metal's carbides, nitrides, oxides and phosphides free to grow and one atomic layer of the film within reach. Any carbon of its own can also become graphite, with no barrier, in a third such run, and in no other. In those three its own O, and its N except on a nitride, are crowded as its other fragments are. No other solid has a surface of its own, so the model can miss the growth of an oxide that ends a real window. The cycles ended sooner only where they repeated exactly, or were very slow to integrate. Any others are marked as still changing if their deposit varied by over 5% plus 0.005 atoms a nm² in the last 30, unless they swing. A swing's mean can depend on the time steps. The metal and each calculated compound of the film's two elements can grow, with no barrier to nucleation or to mixing, though a bare metal atom reaches a compound only through its pure solid, and one atomic layer of the earlier film can react in each cycle, or in the whole of a reactant's run by itself. Many windows rest on that depth. Si or B that nothing takes up stays adsorbed, so its dose limits itself by assumption. Bare foreign adatoms that are under 1e-20 a site name no solid, unless the face also holds islands of them, or bare carbon chains.", "crowding": "A fragment's binding weakens as in DFT's layers of it, or of one with the same two or more atoms other than H, and steeply beyond the densest, which a small cell can make too sharp for a large ligand. Any other, and NH3, is raised by the layer's spreading pressure times its van der Waals footprint, and if it's volatile by at most its binding. Any attraction in DFT's layers is left out, unless single atoms gather into islands. A gas with a calculated vapour pressure counts as volatile above 1e-4 Pa, a sharp switch that can itself start or stop the growth. Only this cycle's own layers lend their curves, so another cycle on this face may crowd the same fragment differently. A molecule that may lie on top of the layer takes almost no room, so one that evaporates slowly can pile up past a layer. A metal complex's saddle is raised as its reactants are, and any other by the mean of its two sides. There are no hydrogen bonds between unlike species, so NH3 and H2O are hindered too much. In 5678 of our rev-vdW-DF2 calculations of a fragment or a saddle in a layer of another, made after this rule was chosen, the mean rise was 0.52 eV, and 0.80 eV by this rule, whose mean error was 0.50 eV (77% of the rises' mean size). 40% of those layers were of O, CO, Cl or F, and 75% on pure metals. A full layer can jam, since a step's products need their whole size in it, which can give a false lack of growth. Growth can be very sensitive to those sizes: making one residue 7% smaller cut one cycle's a hundredfold, and giving fragments that differ only in H their own sizes, in place of one, moved some onsets by over 200 K, in several functionals alike. The model also assumes that H crowds only H, that bare metal atoms crowd only each other, that a co-reactant's own O, N, halogen, Si, B, Al or Zn species crowd only each other (but for O beside a halide or oxide precursor), and that all the rest crowd each other. In DFT's layers those groups do crowd each other. The assumption stands in for a real layer's defects and for reactions on top of it, so the groups' amounts can add up to more than a real face holds. One further run has a single group. Where a layer was calculated in two cells, and its lone fragment binds more strongly in the wider one than in the narrower, that gain is left out, as is any smaller repulsion."}, "checks_against_measurements": ["This model missed our pass mark against published processes (70% of each outcome right, and temperatures within 50 K, better than guessing their median and 75% in order). So did an earlier version, whose cases guided its changes. It ran at its own doses, on flat faces, and is fitted to no case, but wasn't built blind to any. Growth counted, self-limited or not, at any temperature that the paper tried, unless one foreign solid stayed favoured. The figures are rev-vdW-DF2's. Its new cases are too few for a pass. Of 6 processes that grew the metal, it grew it in 3, but all of those are just old cases with one more dose. In 6 that grew an oxide or a nitride, it grew no metal, but nothing else either. For 7 precursors, its temperatures of decomposition were a mean 219 K from the published ones (42% of the absolute temperature; +162 K with its sign), or 120 K (23%; +40 K) if their carbon can become graphite, against 85 K for guessing their median. Many of the published ones are only upper bounds, and one is disputed. On the old cases, which are no test of the changes, it grew the metal in 19 of the 24 that did (RPBE in 4, and rev-vdW-DF2 in 2 if every adsorbate crowds every other), and wrongly in 3 of the 11 that didn't. It was off by 78 K (16%; +58 K) in 18 lowest reported temperatures of growth, against 47 K for guessing, and by 267 K (50%; +255 K) in 8 of decomposition, or 126 K (24%; +37 K) with graphite, against 86 K. Temperatures outside 50 to 650 °C count as those ends, and without graphite 9 of the 15 precursors didn't decompose below 650 °C. Most of the processes that grew the metal burn the ligands of Ru, Rh or Ir, and none confirms the model's growth from a chloride, or of a silicide or an aluminide.", "Against the tabulated enthalpies of 26 whole reactions of 12 precursors (halides, carbonyls and RuO₄), for each molecule of precursor, the mean absolute error was 1.57 eV (47% of the mean size) in rev-vdW-DF2, 1.59 (47%) in r²SCAN+rVV10, 1.94 (57%) in optB88-vdW and 1.76 (52%) in RPBE. Every one was too far uphill in every method, so the methods' spread doesn't show this error. VASP repeated three of them in all but RPBE, and was a further 0.05 to 0.36 eV uphill (2% to 13% of the error). In rev-vdW-DF2, 93 differences between them of over 0.3 eV (5.1 on average) were 15% off, and 95% had the right sign. So rev-vdW-DF2 missed our pass mark (0.5 eV and 15%). For 3 that burn two precursors' ligands, the mean absolute error was 5.53 eV (8.9% of the mean size) in rev-vdW-DF2, 4.46 (7.1%) in r²SCAN+rVV10, 5.67 (9.1%) in optB88-vdW and 4.88 (7.8%) in RPBE. So rev-vdW-DF2 missed our pass mark (the same).", "Against 15 barriers of small molecules on Ru, Rh, Ir and NiAl, derived from measurements (three are those of functionals that match molecular beams, one of them RPBE), the mean absolute error was 0.41 eV (46% of the mean size) in rev-vdW-DF2, 0.50 (55%) in r²SCAN+rVV10, 0.35 (39%) in optB88-vdW and 0.16 (18%) in RPBE. On average rev-vdW-DF2 put the 7 from the gas 0.56 eV (77%) too low, the 5 splittings on the surface 0.29 eV (31%) too low and the 3 recombinations 0.28 eV (22%) too high. In rev-vdW-DF2, 29 differences between them of over 0.2 eV (0.87 on average) were 58% off, and 86% had the right sign. So rev-vdW-DF2 missed our pass mark (0.2 eV and 25%, with differences under 50% off and 85% right in sign). RPBE met it. Trends between faces are barely tested. No measured case had a halogen, a precursor or a large ligand, or was on Mo or a silicide.", "Against 9 binding energies of H, O and small molecules on Ru, Rh and Ir, derived from measurements, the mean absolute error was 0.33 eV (29% of the mean size) in rev-vdW-DF2, 0.49 (43%) in r²SCAN+rVV10, 0.33 (29%) in optB88-vdW and 0.29 (25%) in RPBE. In rev-vdW-DF2, all of them were too strong. RPBE's error is mostly that of NH₃ and two alkanes, which it binds too weakly or not at all. In rev-vdW-DF2, 7 differences between them of over 0.2 eV (0.61 on average) were 25% off, and 100% had the right sign. So rev-vdW-DF2 missed our pass mark (0.2 eV and 25%, with differences under 50% off and 85% right in sign). Trends between faces are barely tested. No measured case had a halogen, a precursor or a large ligand, or was on Mo or a compound."], "this_network": {"fragments": 66, "steps": {"with a saddle": 91, "with no saddle on their lowest proposed path": 4, "with an estimated top": 3}, "layers": 13}, "how_steps_are_given": "Each functional's list is the reaction energy and the barrier (electronic, in eV), and log10 of the rate constant per second at 200, 300 and 400 °C. All are for the bare face, and count from reactants that lie apart, so crowding changes them. A rate is the constant times each reactant's coverage, and a landing's is for one site at its dose's pressure. The bonds and the prefactor are rev-vdW-DF2's, and the prefactor goes with the electronic barrier at 300 °C. The lists of fastest steps rank only scissions, chosen transfers and desorption, and not additions or most other reverse steps, which may be faster.", "cycle": {"simulation": "rev-vdW-DF2's at 275 °C", "outcome": "self-limited growth", "its last cycle's balance for each Ni atom, to two figures, without traces but with side reactions, which an endless supply of gas can make huge": "Ni(CH2CHCH2)Cp(g) + Si2H6(g) → NiSi2(s) + 0.99 CpH(g) + 0.73 CH3CHCH2(g) + 0.27 CH2CCH2(g) + 2.3 H2(g)", "route": "One closed route along that cycle's net flows, for one unit of NiSi2. Others run beside it, so its net reaction needn't be the balance.", "net": {"reaction": "Ni(CH2CHCH2)Cp(g) + Si2H6(g) → NiSi2(s) + CpH(g) + CH3CHCH2(g) + 2 H2(g)", "electronic energy, and free energy at 200, 300 and 400 °C with each gas at 1 bar, in eV": {"rev-vdW-DF2": [-2.52, -3.56, -3.78, -4.0], "r²SCAN+rVV10": [-2.53, -3.57, -3.79, -4.01], "optB88-vdW": [-2.27, -3.31, -3.53, -3.75], "RPBE": [-2.17, -3.2, -3.43, -3.65]}, "agreement": "The functionals agree on the sign at 300 °C, where they differ by up to 0.36 eV, or 10% of its mean size.", "by_other_methods": {"about": "Enthalpy at 298 K, partly from measurement. The gases and the solid's free atoms are in each method, in Gaussians, with rev-vdW-DF2's vibrations. The atoms condense by their elements' measured enthalpies of sublimation (CRC Handbook, 2000), and a compound forms from its elements in rev-vdW-DF2. It has no spin–orbit coupling, whose lowering of a heavy atom would put deposition further downhill. No rate or simulation uses it. Against the tabulated enthalpies of 12 reductions of gaseous halides and oxides by H₂, the mean absolute error was 0.46 eV (20% of the mean size) in ωB97M-V, 0.55 (23%) in ωB97M(2) and 0.35 (15%) in CCSD(T). So ωB97M-V missed our pass mark (0.5 eV and 15%). On the 26 reactions by which the slabs' methods were checked, the mean absolute error was 0.72 eV (21% of the mean size) in ωB97M-V, 0.85 (25%) in ωB97M(2) and 0.32 (9.4%) in CCSD(T). On the 3 that burn ligands, the mean absolute error was 1.68 eV (2.7% of the mean size) in ωB97M-V, 1.68 (2.7%) in ωB97M(2) and 0.32 (2.1%) in CCSD(T) (on the 1 that gave a value). No scored case had Rh or Ir. The double hybrid ωB97M(2) can break down on Ni and Co complexes: it gives 4.0 eV for Ni(CO)4 → Ni + 4 CO, over twice CCSD(T)'s 1.9. No scored case had Co.", "enthalpy_at_25_°C_eV": {"CCSD(T)": -2.27, "ωB97M-V": -3.11, "ωB97M(2)": -1.19}}}, "doses": [{"dose": "Ni(CH2CHCH2)Cp", "sum": "Ni(CH2CHCH2)Cp(g) + 2 Si* → NiSi2(s) + cyclo[CCHCHCHCH]* + CH3CHCH2(g)", "steps": [{"step": "Ni(CH2CHCH2)Cp(g) → Ni(CH2CHCH2)(Cp)*", "rev-vdW-DF2": [-1.72, 0.0, 3.8, 3.8, 3.7], "r²SCAN+rVV10": [-1.94, 0.0, 3.8, 3.8, 3.7], "optB88-vdW": [-1.84, 0.0, 3.8, 3.8, 3.7], "RPBE": [-0.45, 0.0, 2.7, 2.0, 1.6]}, {"step": "Ni(CH2CHCH2)(Cp)* → Ni(Cp)* + CH2CHCH2*", "note": "Its top is the highest of several saddles.", "rev-vdW-DF2": [-1.27, 0.31, 10.8, 11.3, 11.7], "r²SCAN+rVV10": [-1.28, 0.43, 9.5, 10.3, 10.8], "optB88-vdW": [-1.19, 0.25, 11.4, 11.8, 12.2], "RPBE": [-1.08, 0.27, 11.2, 11.7, 12.1], "bonds_at_the_saddle": "Ni–C 2.82 Å", "log10_prefactor": 14.0}, {"step": "Ni(Cp)* → Ni* + (Cp)*", "rev-vdW-DF2": [0.28, 0.51, 7.8, 8.8, 9.4], "r²SCAN+rVV10": [0.31, 0.62, 6.7, 7.8, 8.6], "optB88-vdW": [0.23, 0.49, 8.0, 8.9, 9.5], "RPBE": [0.17, 0.51, 7.9, 8.8, 9.4], "bonds_at_the_saddle": "Ni–C 2.39 Å", "log10_prefactor": 13.2}, {"step": "(Cp)* → cyclo[CCHCHCHCH]* + H*", "rev-vdW-DF2": [0.08, 1.33, -0.6, 1.6, 3.2], "r²SCAN+rVV10": [-0.07, 1.25, 0.2, 2.3, 3.7], "optB88-vdW": [0.13, 1.44, -1.8, 0.6, 2.3], "RPBE": [0.25, 1.5, -2.4, 0.1, 1.9], "bonds_at_the_saddle": "C–H 1.75 Å", "log10_prefactor": 13.3}, {"step": "CH2CHCH2* + H* → CH3CHCH2*", "rev-vdW-DF2": [-0.15, 0.72, 6.9, 8.2, 9.1], "r²SCAN+rVV10": [-0.06, 0.79, 6.1, 7.6, 8.6], "optB88-vdW": [-0.13, 0.76, 6.4, 7.8, 8.8], "RPBE": [-0.24, 0.59, 8.2, 9.3, 10.0], "bonds_at_the_saddle": "C–H 1.38 Å", "log10_prefactor": 14.5}, {"step": "CH3CHCH2* → CH3CHCH2(g)", "rev-vdW-DF2": [1.07, 1.07, 7.2, 9.0, 10.3], "r²SCAN+rVV10": [1.23, 1.23, 5.4, 7.6, 9.1], "optB88-vdW": [1.1, 1.1, 6.8, 8.7, 10.1], "RPBE": [0.33, 0.33, 13.0, 13.1, 13.1], "log10_prefactor": 18.4}, {"step": "Ni* → Ni(s)", "reaction_energy_eV": {"rev-vdW-DF2": 0.28, "r²SCAN+rVV10": 0.28, "optB88-vdW": 0.23, "RPBE": 0.4}}, {"step": "1/2 Ni(s) + Si* → 1/2 NiSi2(s)", "times": "2", "reaction_energy_eV": {"rev-vdW-DF2": -0.59, "r²SCAN+rVV10": -0.73, "optB88-vdW": -0.47, "RPBE": -0.49}}]}, {"dose": "Si2H6", "sum": "cyclo[CCHCHCHCH]* + Si2H6(g) → CpH(g) + 2 H2(g) + 2 Si*", "steps": [{"step": "Si2H6(g) → Si2H6*", "rev-vdW-DF2": [-0.36, 0.0, 5.0, 5.0, 4.9], "r²SCAN+rVV10": [-0.35, 0.0, 5.0, 5.0, 4.9], "optB88-vdW": [-0.44, 0.0, 5.0, 5.0, 4.9], "RPBE": [0.2, 0.2, 0.2, 0.8, 1.3]}, {"step": "Si2H6* → SiH3SiH2* + H*", "rev-vdW-DF2": [-0.76, 0.55, 7.0, 7.9, 8.5], "r²SCAN+rVV10": [-0.98, 0.57, 6.8, 7.7, 8.4], "optB88-vdW": [-0.74, 0.6, 6.5, 7.5, 8.1], "RPBE": [-0.68, 0.67, 5.7, 6.8, 7.6], "bonds_at_the_saddle": "Si–H 1.73 Å", "log10_prefactor": 12.7}, {"step": "SiH3SiH2* → SiH2* + SiH3*", "rev-vdW-DF2": [-0.25, 0.66, 5.1, 6.3, 7.1], "r²SCAN+rVV10": [-0.34, 0.72, 4.4, 5.7, 6.6], "optB88-vdW": [-0.17, 0.77, 3.9, 5.3, 6.3], "RPBE": [-0.1, 0.81, 3.5, 4.9, 6.0], "bonds_at_the_saddle": "Si–Si 2.53 Å", "log10_prefactor": 12.1}, {"step": "SiH3* → SiH2* + H*", "rev-vdW-DF2": [0.04, 0.74, 4.7, 6.0, 6.9], "r²SCAN+rVV10": [-0.04, 0.82, 3.8, 5.2, 6.3], "optB88-vdW": [0.12, 0.84, 3.6, 5.1, 6.1], "RPBE": [0.11, 0.83, 3.7, 5.1, 6.2], "bonds_at_the_saddle": "Si–H 1.59 Å", "log10_prefactor": 12.5}, {"step": "SiH2* → SiH* + H*", "times": "2", "rev-vdW-DF2": [-0.1, 0.39, 9.5, 10.1, 10.5], "r²SCAN+rVV10": [-0.14, 0.42, 9.1, 9.8, 10.3], "optB88-vdW": [-0.12, 0.42, 9.2, 9.9, 10.3], "RPBE": [-0.13, 0.37, 9.7, 10.3, 10.7], "bonds_at_the_saddle": "Si–H 1.98 Å", "log10_prefactor": 13.5}, {"step": "SiH* → Si* + H*", "times": "2", "note": "Its lowest proposed path only rose, with no saddle, so the barrier is a lower bound for that path.", "rev-vdW-DF2": [-0.28, 0.14, 11.8, 12.0, 12.2], "r²SCAN+rVV10": [-0.3, 0.19, 11.3, 11.6, 11.8], "optB88-vdW": [-0.32, 0.14, 11.8, 12.0, 12.2], "RPBE": [-0.33, 0.14, 11.8, 12.0, 12.1], "log10_prefactor": 13.2}, {"step": "cyclo[CCHCHCHCH]* + H* → (Cp)*", "rev-vdW-DF2": [-0.08, 1.25, 0.3, 2.6, 4.2], "r²SCAN+rVV10": [0.07, 1.33, -0.5, 1.9, 3.6], "optB88-vdW": [-0.13, 1.31, -0.4, 2.0, 3.7], "RPBE": [-0.25, 1.25, 0.3, 2.5, 4.2], "bonds_at_the_saddle": "C–H 1.75 Å", "log10_prefactor": 13.6}, {"step": "(Cp)* + H* → CpH*", "rev-vdW-DF2": [-0.36, 0.89, 3.7, 5.2, 6.3], "r²SCAN+rVV10": [-0.34, 0.99, 2.6, 4.3, 5.6], "optB88-vdW": [-0.31, 0.96, 2.9, 4.6, 5.8], "RPBE": [-0.25, 0.92, 3.3, 4.9, 6.1], "bonds_at_the_saddle": "C–H 1.33 Å", "log10_prefactor": 13.0}, {"step": "CpH* → CpH(g)", "rev-vdW-DF2": [1.46, 1.46, 3.5, 6.1, 7.8], "r²SCAN+rVV10": [1.65, 1.65, 1.5, 4.4, 6.4], "optB88-vdW": [1.48, 1.48, 3.3, 5.9, 7.7], "RPBE": [0.45, 0.45, 13.0, 13.1, 13.1], "log10_prefactor": 18.9}, {"step": "2 H* → H2*", "times": "2", "rev-vdW-DF2": [0.52, 1.32, 0.0, 2.3, 3.9], "r²SCAN+rVV10": [0.79, 1.58, -2.8, 0.0, 1.9], "optB88-vdW": [0.54, 1.36, -0.5, 1.9, 3.5], "RPBE": [0.45, 1.36, -0.5, 1.9, 3.5], "bonds_at_the_saddle": "H–H 1.08 Å", "log10_prefactor": 13.9}, {"step": "H2* → H2(g)", "times": "2", "rev-vdW-DF2": [0.05, 0.05, 11.3, 11.2, 11.1], "r²SCAN+rVV10": [0.04, 0.04, 11.4, 11.3, 11.2], "optB88-vdW": [0.06, 0.06, 11.1, 11.1, 11.0], "RPBE": [-0.02, 0.0, 12.0, 11.8, 11.6], "log10_prefactor": 11.6}]}]}, "competing_reactions": {"fastest_steps_of_each_reactant_and_ligand": {"Ni(CH2CHCH2)(Cp)*": [{"step": "Ni(CH2CHCH2)(Cp)* → Ni(Cp)* + CH2CHCH2*", "values": "as above"}, {"step": "Ni(CH2CHCH2)(Cp)* → Ni(CH2CHCH2)* + (Cp)*", "note": "Its top is the highest of several saddles.", "rev-vdW-DF2": [-1.26, 0.43, 8.6, 9.4, 10.0], "r²SCAN+rVV10": [-1.28, 0.59, 7.0, 8.1, 8.8], "optB88-vdW": [-1.2, 0.4, 9.0, 9.7, 10.2], "RPBE": [-1.2, 0.46, 8.3, 9.2, 9.8], "bonds_at_the_saddle": "Ni–C 2.10 Å", "log10_prefactor": 13.2}, {"step": "Ni(CH2CHCH2)(Cp)* → Ni(cyclo[CCHCHCHCH])(CH2CHCH2)* + H*", "note": "Its top is the highest of several saddles.", "rev-vdW-DF2": [-0.63, 0.99, 5.2, 6.7, 7.8], "r²SCAN+rVV10": [-0.89, 1.1, 3.9, 5.7, 6.9], "optB88-vdW": [-0.61, 1.02, 4.8, 6.4, 7.5], "RPBE": [-0.27, 1.18, 3.1, 5.0, 6.3], "bonds_at_the_saddle": "C–H 1.65 Å", "log10_prefactor": 15.4}, {"step": "Ni(CH2CHCH2)(Cp)* → Ni(CH2CHCH2)Cp(g)", "rev-vdW-DF2": [1.72, 1.72, 0.6, 3.6, 5.7], "r²SCAN+rVV10": [1.94, 1.94, -1.7, 1.7, 4.1], "optB88-vdW": [1.84, 1.84, -0.7, 2.6, 4.8], "RPBE": [0.45, 0.45, 13.0, 13.1, 13.1], "log10_prefactor": 18.7}], "Si2H6*": [{"step": "Si2H6* → Si2H6(g)", "rev-vdW-DF2": [0.36, 0.36, 11.8, 12.3, 12.6], "r²SCAN+rVV10": [0.35, 0.35, 11.9, 12.4, 12.7], "optB88-vdW": [0.44, 0.44, 11.0, 11.6, 12.0], "RPBE": [-0.2, 0.0, 13.0, 13.1, 13.1], "log10_prefactor": 15.5}, {"step": "Si2H6* → SiH3SiH2* + H*", "values": "as above"}, {"step": "Si2H6* → 2 SiH3*", "rev-vdW-DF2": [-1.05, 0.83, 3.4, 4.8, 5.9], "r²SCAN+rVV10": [-1.28, 0.86, 3.0, 4.6, 5.6], "optB88-vdW": [-1.03, 0.92, 2.3, 4.0, 5.2], "RPBE": [-0.9, 1.07, 0.8, 2.7, 4.1], "bonds_at_the_saddle": "Si–Si 2.61 Å", "log10_prefactor": 12.1}], "CH2CHCH2*": [{"step": "CH2CHCH2* → CH2CCH2* + H*", "rev-vdW-DF2": [0.18, 1.29, 1.3, 3.5, 5.0], "r²SCAN+rVV10": [0.05, 1.21, 2.2, 4.2, 5.6], "optB88-vdW": [0.23, 1.4, 0.1, 2.5, 4.2], "RPBE": [0.29, 1.42, 0.0, 2.4, 4.1], "bonds_at_the_saddle": "C–H 1.73 Å", "log10_prefactor": 14.8}, {"step": "CH2CHCH2* → CH2CHCH* + H*", "rev-vdW-DF2": [0.25, 1.54, -0.6, 2.0, 3.8], "r²SCAN+rVV10": [0.1, 1.57, -0.9, 1.8, 3.6], "optB88-vdW": [0.21, 1.61, -1.3, 1.4, 3.4], "RPBE": [0.17, 1.52, -0.4, 2.2, 4.0], "bonds_at_the_saddle": "C–H 1.41 Å", "log10_prefactor": 15.5}, {"step": "CH2CHCH2* → CH2CH* + CH2*", "rev-vdW-DF2": [0.81, 1.84, -5.0, -1.7, 0.7], "r²SCAN+rVV10": [0.8, 1.83, -4.9, -1.6, 0.8], "optB88-vdW": [0.77, 1.86, -5.1, -1.8, 0.6], "RPBE": [0.71, 1.95, -6.0, -2.5, 0.0], "bonds_at_the_saddle": "C–C 2.54 Å", "log10_prefactor": 14.6}], "(Cp)*": [{"step": "(Cp)* → cyclo[CCHCHCHCH]* + H*", "values": "as above"}, {"step": "(Cp)* → CHCHCHCHCH*", "rev-vdW-DF2": [0.44, 1.66, -4.8, -1.9, 0.2], "r²SCAN+rVV10": [0.29, 1.63, -4.4, -1.5, 0.5], "optB88-vdW": [0.39, 1.69, -5.1, -2.1, 0.0], "RPBE": [0.52, 1.88, -7.1, -3.8, -1.4], "bonds_at_the_saddle": "C–C 2.45 Å", "log10_prefactor": 12.8}]}, "the_precursor_alone": {"about": "One dose and purge of the precursor on the clean face at 400 °C, in rev-vdW-DF2's simulation.", "gases_given_off_less_taken_up_per_nm2": {"Ni(CH2CHCH2)Cp(g)": -6.8, "CH3CHCH2(g)": 4.4, "CH2CCH2(g)": 2.3, "CpH(g)": 2.1}, "left_on_each_nm2": {"cyclo[CCHCHCHCH]*": 3.8, "cyclo[CH(Si)CHCHCHCH]*": 0.92, "CHCHCH*": 0.14}, "one_of_its_routes": "1/3 NiSi2(s) + Ni(CH2CHCH2)Cp(g) → 2/3 Ni2Si(s) + cyclo[CCHCHCHCH]* + CH3CHCH2(g)", "steps": [{"step": "Ni(CH2CHCH2)Cp(g) → Ni(CH2CHCH2)(Cp)*", "values": "as above"}, {"step": "Ni(CH2CHCH2)(Cp)* → Ni(Cp)* + CH2CHCH2*", "values": "as above"}, {"step": "Ni(Cp)* → Ni* + (Cp)*", "values": "as above"}, {"step": "(Cp)* → cyclo[CCHCHCHCH]* + H*", "values": "as above"}, {"step": "CH2CHCH2* + H* → CH3CHCH2*", "values": "as above"}, {"step": "CH3CHCH2* → CH3CHCH2(g)", "values": "as above"}, {"step": "Ni* → Ni(s)", "values": "as above"}, {"step": "2/3 NiSi2(s) → 1/3 Ni2Si(s) + Si*", "times": "2", "reaction_energy_eV": {"rev-vdW-DF2": 0.22, "r²SCAN+rVV10": 0.38, "optB88-vdW": 0.13, "RPBE": 0.14}}, {"step": "1/2 Ni(s) + Si* → 1/2 NiSi2(s)", "times": "2", "values": "as above"}]}, "by_thermodynamics": {"about": "Each reactant's most favourable overall reaction by itself or with the film, whatever its rate, among the calculated solids and this network's gases, by rev-vdW-DF2's free energy at 300 °C.", "Ni(CH2CHCH2)Cp": {"reaction": "9 NiSi2(s) + Ni(CH2CHCH2)Cp(g) → 10 NiSi(s) + 8 SiC(s) + 5 H2(g)", "electronic energy, and free energy at 200, 300 and 400 °C with each gas at 1 bar, in eV": {"rev-vdW-DF2": [-7.08, -9.55, -9.84, -10.15], "r²SCAN+rVV10": [-6.74, -9.21, -9.51, -9.82], "optB88-vdW": [-7.92, -10.39, -10.69, -10.99], "RPBE": [-3.96, -6.43, -6.72, -7.03]}, "agreement": "The functionals agree on the sign at 300 °C, where they differ by up to 3.97 eV, or 43% of its mean size."}, "Si2H6": {"reaction": "Si2H6(g) → 2 Si(s) + 3 H2(g)", "electronic energy, and free energy at 200, 300 and 400 °C with each gas at 1 bar, in eV": {"rev-vdW-DF2": [-0.58, -1.56, -1.74, -1.92], "r²SCAN+rVV10": [-0.48, -1.46, -1.64, -1.82], "optB88-vdW": [-0.52, -1.49, -1.67, -1.86], "RPBE": [-0.12, -1.1, -1.28, -1.46]}, "agreement": "The functionals agree on the sign at 300 °C, where they differ by up to 0.46 eV, or 29% of its mean size."}}, "decomposition_in_the_gas": {"method": "Single points in Gaussian bases in our DFT code, on PBE0-D3(BJ) structures, for the single steps that a search with the learned potential OrbMol-v2 found likeliest. Saddles have transition-state theory's rates, and bonds that break without one a ceiling, from rejoining at every collision. The rates are for 10 Pa of the vapour in 100 Pa of N2, and are forward ones alone, so less is lost where the products rejoin. Surfaces, chains and routes of several steps aren't counted, and can be far faster. Against 5 measured rates of silanes' and aluminium alkyls' eliminations at high pressure, the rates were off by a mean factor of 18.1 in ωB97M-V, 19.8 in PBE0-D3(BJ) and 86.0 in r²SCAN-D4. As free-energy barriers, in ωB97M-V, 8 differences between them of over 0.2 eV (0.68 on average) were 29% off, and 100% had the right sign. So ωB97M-V missed our pass mark (tenfold, with differences under 50% off and 85% right in sign). No transition metal's rate was checked, nor the slowing at low pressure. These rates aren't in the simulation.", "Ni(CH2CHCH2)Cp": {"fastest_at_400_°C": "Ni(CH2CHCH2)Cp → NiHCp + CH2CCH2", "doubts": ["Some of these results are doubtful; see the notes after them."], "log10 of a ceiling on the calculated channels' forward rate per second at 200, 300 and 400 °C": {"ωB97M-V": [-7.3, -2.6, 0.7], "PBE0-D3(BJ)": [-8.6, -3.6, -0.2], "r²SCAN-D4": [-12.4, -6.8, -2.9], "ωB97M(2)": [-23.1, -15.6, -10.4], "CCSD(T)": [-15.0, -8.9, -4.7]}, "notes_on_the_results": {"doubts": ["The fastest channel, Ni(CH2CHCH2)Cp → NiHCp + CH2CCH2, needs a change of spin, so its real rate may be lower by many powers of ten.", "ωB97M-V's energy of Ni(CH2CHCH2)Cp → NiHCp + CH2CCH2 is 70 kJ/mol below CCSD(T)'s 337 (both electronic), so the main value is unsure.", "The energy of Ni(CH2CHCH2)Cp → NiHCp + CH2CCH2 by ωB97M(2) lies 97 kJ/mol outside the other functionals' 267 to 313 (all electronic). Either side may be wrong."]}}, "Si2H6": {"fastest_at_400_°C": "Si2H6 → SiH4 + SiH2", "doubts": ["Some of these results are doubtful; see the notes after them."], "log10 of the calculated channels' forward rate per second at 200, 300 and 400 °C": {"ωB97M-V": [-7.6, -3.8, -1.2], "PBE0-D3(BJ)": [-9.8, -5.4, -2.5], "r²SCAN-D4": [-9.9, -5.5, -2.6], "ωB97M(2)": [-8.0, -4.1, -1.5], "CCSD(T)": [-8.0, -4.1, -1.5]}, "notes_on_the_results": {"doubts": ["This molecule is one of the check's. At 327 °C and high pressure, ωB97M-V's rate for single molecules is 25 times too fast."]}}}}, "simulated_growth": {"about": "Simulated every 25 °C. Growth is the metal's atoms a nm² in the last cycle, and counts from 0.15. It's unlimited, as in chemical vapour deposition, if it's over 30 or if a dose of the precursor by itself still deposits over a quarter as much after 200 to 1,900 s of it, on the shared steps, which lack any traps or routes that this cycle's add. That deposit may then still be changing, by tenfold or more. What one reactant deposits otherwise is named at about that share, and etching is a net loss of the metal. Such rates assume an endless supply of gas. Self-limited growth needn't be saturated, since the cycle may clear the residues that stop a reactant by itself. A window is where growth is self-limited, the metal's share of the deposit is within 9 at.% of the film's, the precursor doesn't go on depositing with its residues, and no foreign solid is named. One is named only if it's favoured at the end of every dose (in unlimited growth, of the precursor's), among the elements and the incomplete set of compounds, nearly all binary, that were calculated. The face also has to hold over one atom a nm² of each of its foreign elements, even if only in whole ligands, so a solid may be favoured within a window too. Of several, the one that gains most for each of its atoms is named, though another may be more stable. All four functionals put every checked deposition from a halide, a carbonyl or RuO4 too far uphill, by about half of its enthalpy's mean size, so a lack of growth, or etching, may be false even where they agree.", "doubt": "Any metal from the precursor by itself grows at this compound face's rates, though it would soon cover the face, so such growth may be false. The precursor's carbon has no sink in the model's main runs, so any that stays shuts the face, and limits the growth by assumption. A lack of deposition by the precursor alone, or a window's upper end, is therefore no sign that it's stable. In the other limit, if its carbon can also become graphite with no barrier, which may be too easy, the precursor alone first goes on depositing at 550 °C in rev-vdW-DF2. Only bare C atoms and chains become graphite, so any other fragments can jam the face, and delay that by over 100 K. In rev-vdW-DF2 at 75 to 125 °C a dose converts or removes nearly all of the main solid in the one layer within reach, so with a deeper reach it might go on.", "rev-vdW-DF2": {"outcomes": {"50 °C": "no growth of NiSi2", "75 to 125 °C": "self-limited growth, off the film's composition; a dose converts or removes nearly all of the main solid within reach, so the amounts may depend on that assumed depth", "150 to 400 °C": "self-limited growth", "425 °C": "self-limited growth, with solid SiC favoured", "450 to 600 °C": "self-limited growth, with solid C favoured", "625 °C": "self-limited growth, with solid C favoured; a dose converts or removes nearly all of the main solid within reach, so the amounts may depend on that assumed depth", "650 °C": "self-limited growth; a dose converts or removes nearly all of the main solid within reach, so the amounts may depend on that assumed depth"}, "°C": [100, 150, 200, 250, 300, 350, 400], "Ni in a cycle": [8.4, 6.3, 6.1, 7.4, 7.4, 7.6, 7.9], "Si in a cycle": [8.6, 13, 12, 15, 15, 15, 16], "Ni from the precursor alone, with no sink for its carbon": [0, 0.019, 0, 0, 0, 0, 0], "Ni from the precursor alone, if its residues can form solids, and its carbon graphite, with no barrier": [0, 0.019, 0, 0, 0, 0, 0], "still_changing_in_the_last_cycle": "450 to 475 °C", "C left in broken ligands by its first dose": [9.6, 5.9, 20, 34, 30, 26, 24], "at_50_°C_where_the_cycles_give_no_growth": {"left_on_each_nm2": {"(Cp)*": 3.8, "SiCH2CHCH2*": 2.5, "cyclo[CH(Si)CHCHCHCH]*": 0.59, "Ni(CH2CHCH2)*": 0.088}, "most_limiting_step": "Si2H6* → SiH3SiH2* + H*, in the dose and purge of Si2H6. Its barrier on the bare face is 0.55 eV. Made ten times faster both ways, it raises the growth a few cycles later from 0.013 to 6.5, the most of 2 tried that pile up no residue. Over the last 20 of 200 more cycles the mean growth is 5.8 with that haste, and 0.0033 without."}}, "r²SCAN+rVV10": {"outcomes": {"50 to 75 °C": "no growth of NiSi2", "100 to 175 °C": "self-limited growth, off the film's composition; a dose converts or removes nearly all of the main solid within reach, so the amounts may depend on that assumed depth", "200 to 225 °C": "self-limited growth; a dose converts or removes nearly all of the main solid within reach, so the amounts may depend on that assumed depth", "250 to 450 °C": "self-limited growth", "475 to 500 °C": "self-limited growth, with solid SiC favoured", "525 to 650 °C": "self-limited growth, with solid C favoured"}, "°C": [100, 150, 200, 250, 300, 350, 400], "Ni in a cycle": [6.0, 6.8, 8.7, 7.9, 7.4, 7.7, 7.7], "Si in a cycle": [5.2, 6.5, 14, 16, 15, 15, 16], "Ni from the precursor alone, with no sink for its carbon": [0.013, 0, 0, 0, 0, 0, 0], "Ni from the precursor alone, if its residues can form solids, and its carbon graphite, with no barrier": [0.013, 0, 0, 0, 0, 0, 0], "still_changing_in_the_last_cycle": "500 to 525 °C", "C left in broken ligands by its first dose": [9.7, 14, 30, 32, 30, 28, 26], "at_75_°C_where_the_cycles_give_no_growth": {"left_on_each_nm2": {"(Cp)*": 3.1, "SiCH2CHCH2*": 3.0, "cyclo[CCHCHCHCH]*": 0.81, "cyclo[CH(Si)CHCHCHCH]*": 0.12}}}, "optB88-vdW": {"outcomes": {"50 °C": "no growth of NiSi2", "75 to 150 °C": "self-limited growth, off the film's composition; a dose converts or removes nearly all of the main solid within reach, so the amounts may depend on that assumed depth", "175 to 375 °C": "self-limited growth", "400 to 475 °C": "self-limited growth, with solid SiC favoured", "500 to 625 °C": "self-limited growth, with solid C favoured", "650 °C": "self-limited growth; a dose converts or removes nearly all of the main solid within reach, so the amounts may depend on that assumed depth"}, "°C": [100, 150, 200, 250, 300, 350, 400], "Ni in a cycle": [7.5, 9.8, 5.0, 6.8, 7.6, 7.5, 7.0], "Si in a cycle": [7.1, 12, 10, 14, 15, 15, 14], "Ni from the precursor alone, with no sink for its carbon": [0.006, 0.017, 0.0057, 0, 0, 0.0055, 0.0097], "Ni from the precursor alone, if its residues can form solids, and its carbon graphite, with no barrier": [0.006, 0.017, 0.0057, 0, 0, 0.0055, 0.0097], "still_changing_in_the_last_cycle": "50 and 450 to 475 °C", "C left in broken ligands by its first dose": [9.7, 8.8, 4.6, 24, 34, 31, 28], "at_50_°C_where_the_cycles_give_no_growth": {"left_on_each_nm2": {"(Cp)*": 3.8, "SiCH2CHCH2*": 2.5, "cyclo[CH(Si)CHCHCHCH]*": 0.54, "CH2CHCH2*": 0.051}, "most_limiting_step": "SiCH2CHCH2* → CH2CHCH2* + Si*, in the dose and purge of Si2H6. Its barrier on the bare face is 0.80 eV. Made ten times faster both ways, it raises the growth a few cycles later from 0.017 to 2.4, the most of 2 tried that pile up no residue. Over the last 20 of 200 more cycles the mean growth is 2.6 with that haste, and 0.0026 without."}}, "RPBE": {"outcomes": {"50 to 125 °C": "no growth of NiSi2", "150 to 475 °C": "no growth of NiSi2, with solid C favoured", "500 to 650 °C": "self-limited growth, off the film's composition, with solid C favoured"}, "°C": [100, 150, 200, 250, 300, 350, 400], "Ni in a cycle": [0, 0, 0.0065, 0, 0, 0, 0.0065], "Si in a cycle": [0, 0, 0, 0, 0, 0, 0], "Ni from the precursor alone, with no sink for its carbon": [-0.012, -0.014, -0.011, 0.0073, 0, 0, 0], "Ni from the precursor alone, if its residues can form solids, and its carbon graphite, with no barrier": [-0.012, -0.014, -0.011, 0.0073, 0, 0, 0], "still_changing_in_the_last_cycle": "150, 475 and 525 °C", "C left in broken ligands by its first dose": [2.8, 2.3, 0.52, 2.4, 5.5, 7.0, 7.5], "at_400_°C_where_the_cycles_give_no_growth": {"left_on_each_nm2": {"cyclo[CCHCHCHCH]*": 2.0, "Ni(cyclo[CCHCHCHCH])*": 1.1, "Si*": 1.1, "CHCHCH*": 0.28}, "most_limiting_step": "None was confirmed. Making CH2CHCH2* → CH2CHCH* + H* ten times faster both ways raises the growth a few cycles later from 0.0064 to 0.01, the most of 15 tried that pile up no residue, but that gain fades. Over the last 20 of 200 more cycles the mean growth is 0.0059 with that haste, and 0.0054 without. No other step was followed so long."}}, "rev-vdW-DF2, if every adsorbate crowds every other": {"50 to 150 °C": "no growth of NiSi2", "175 °C": "no growth of NiSi2, with solid C favoured", "200 °C": "self-limited growth", "225 to 300 °C": "no growth of NiSi2", "325 to 525 °C": "no growth of NiSi2, with solid C favoured", "550 °C": "no growth of NiSi2, with solid C favoured; the precursor by itself deposits more if its residues can form Ni3C (which is unstable to its elements at 300 °C, and so stands for an impure film)", "575 °C": "unlimited growth, off the film's composition, with solid C favoured", "600 °C": "self-limited growth, with solid C favoured", "625 to 650 °C": "self-limited growth"}}, "one_simulated_cycle": {"about": "Cycle 39 of rev-vdW-DF2's simulation at 275 °C, on each nm². Only the largest amounts are given.", "doses": [{"dose": "Ni(CH2CHCH2)Cp", "gases_given_off_less_taken_up": {"Ni(CH2CHCH2)Cp(g)": -7.4, "CH3CHCH2(g)": 5.1, "CH2CCH2(g)": 2.0, "CpH(g)": 0.89}, "left_after_its_purge": {"cyclo[CCHCHCHCH]*": 3.9, "cyclo[CH(Si)CHCHCHCH]*": 2.6, "SiCH2CHCH2*": 0.2, "Si*": 0.13}, "change_in_solids": {"NiSi2(s)": 5.2, "NiSi(s)": 2.2}}, {"dose": "Si2H6", "gases_given_off_less_taken_up": {"H2(g)": 17, "Si2H6(g)": -7.4, "CpH(g)": 6.4, "CH3CHCH2(g)": 0.25, "cyclo[CH2CH2CH2CHCH](g)": 0.092}, "left_after_its_purge": {"Si*": 16}, "change_in_solids": {"NiSi2(s)": 2.2, "NiSi(s)": -2.2}}]}, "simulated_window_up_to_400_°C": {"rev-vdW-DF2": "150 to 400 °C", "r²SCAN+rVV10": "200 to 400 °C", "optB88-vdW": "175 to 375 °C", "RPBE": "none", "agreement": "The functionals disagree on whether there is one.", "rev-vdW-DF2, if every adsorbate crowds every other": "200 °C", "what the precursor's own deposition leaves of each window if its carbon can also become graphite with no barrier": {"rev-vdW-DF2": "150 to 400 °C", "r²SCAN+rVV10": "200 to 400 °C", "optB88-vdW": "175 to 375 °C"}, "caveat": "Within rev-vdW-DF2's window, a long dose of the precursor by itself favours solid C. It might go on decomposing on that solid, which the model can't show, so a real window may end far lower.", "solids_within_a_cycle": "At 275 °C rev-vdW-DF2 favours solid C after Ni(CH2CHCH2)Cp, by 1.10 eV an atom. The model keeps such atoms on top, for another dose to remove, so a real film may be less pure, or that solid.", "self-limited growth, without the window's other conditions": {"rev-vdW-DF2": "75 to 400 °C", "r²SCAN+rVV10": "100 to 400 °C", "optB88-vdW": "75 to 400 °C", "RPBE": "none"}}}